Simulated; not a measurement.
{"formula": "NaBaHgAs", "space_group": "F-43m", "property": "effective masses", "method": {"name": "r²SCAN+rVV10 without spin–orbit coupling or phonons, as the bare bands' conductivity masses, averaged over each edge's carriers at 300 K", "program": "The DFT code and BoltzTraP2 26.3.1", "known_error": "In our tests against HSE06 with spin–orbit coupling, r²SCAN's mean masses were 8% off for the electrons of 12 semiconductors and 13% off for the holes of nine, which were mostly too light."}, "notes": ["The distance to the next band is the least at one k-point, among the states within 0.1 eV of the edge.", "Spin–orbit coupling on its heavy atoms can change the masses markedly.", "Coordinates of k are in the reciprocal axes of the conventional cell.", "The remaining notes are on the crystal's structure and ground state.", "Without spin–orbit coupling, a narrow gap in r²SCAN+rVV10 of a compound of Sb, Te, Hg or Tl can be too wide as well as too narrow."], "values": {"electron_mass_mₑ": 0.21, "electron_density_of_states_mass_mₑ": 1.3, "effective_density_of_conduction_states_at_300_K_per_cm3": 3.5e+19, "conduction_bottom_at": "near k = (0.42, 0, 0)", "distance_to_the_next_conduction_band_eV": 1.59, "hole_mass_mₑ": 0.66, "hole_density_of_states_mass_mₑ": 3.6, "effective_density_of_valence_states_at_300_K_per_cm3": 1.7e+20, "valence_top_at": "L", "distance_to_the_next_valence_band_eV": 0.68}, "structure": {"cell": {"a": 7.703}, "sites": [["Na", "4a", 0, 0, 0], ["Ba", "4b", 0.5, 0.5, 0.5], ["Hg", "4c", 0.25, 0.25, 0.25], ["As", "4d", 0.75, 0.75, 0.75]], "relaxed_in": "r²SCAN+rVV10", "starting_structure": "a calculated one from the Alexandria database"}, "ground_state": {"method": "r²SCAN+rVV10", "program": "dft", "energy_above_hull_meV_per_atom": 67, "magnetic_order": "none"}, "run_times": {"this_property": ["r²SCAN+rVV10 single point with band energies, 6 runs (4 atoms, 5×5×5 k-mesh): from 7 s (bands at 22 k-points) to 18 s (bands at 320 k-points) on 4 vCPUs (Intel Xeon), summing to 78 s.", "BoltzTraP2, band interpolation and Boltzmann transport (4 atoms, 2 bands, 612 irreducible k-points): 16 s on 4 vCPUs (Intel Xeon).", "Together these used 6.3 vCPU-minutes."]}}